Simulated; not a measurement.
{"series": "dissociative adsorption, as the crystal changes (reaction: NH₃(g) → NH₂* + H*; face: (0001)-2×2 with metal adatoms; cover of the other sites: none; site: an adatom and the nearest rest atom)", "what_changes": "the crystal", "about": "These values are gathered from the members' own records, and the series may have further members that aren't given here. A pair of members is compared in the methods that have both. The methods disagree on it if two put it in opposite orders, each by more than any stated margin, and it's otherwise too close to tell if one is within that margin. Signs are counted likewise. A percentage is null where the mean size is within the margin. Agreement between methods doesn't show that they're right.", "quantities": [{"quantity": "the barrier from the lowest earlier minimum on the surface to the saddle, in eV", "methods_and_checks": ["Plane-wave PAW DFT on slabs in the DFT code, with no zero-point terms. A learned potential proposed the structures, r²SCAN+rVV10 converged them, and any other method is a single point on those. This sort of step missed our check against measurements. Against 3 measured activation energies of hydrides' and HCl's sticking on Si(001) and Ge(001), with zero-point terms added and the lowest of our mechanisms for each, r²SCAN+rVV10 was off by 0.33 eV on average (98% of their mean size), and too low in each. On the same structures the error was 0.26 eV (77%) in HSE06-D3(BJ), 0.21 eV (62%) in rev-vdW-DF2, 0.19 eV (57%) in RPBE. An apparent activation energy of sticking is only a rough measure of the saddle's energy from the gas. RPBE has no dispersion term, so can put a state that dispersion binds, as it does a large adsorbed molecule, far too high. The methods' agreement is therefore also counted without it."], "members": [{"member": "GaN, at an adatom and the nearest rest atom (bare Ga and bare Ga)", "r²SCAN+rVV10": 1.23, "HSE06-D3(BJ)": 1.32, "rev-vdW-DF2": 1.16, "RPBE": 1.2}, {"member": "InN, at an adatom and the nearest rest atom (bare In and bare In)", "note": "Its own record lists a doubt. One of its states has partly filled levels, and so no true spin state.", "r²SCAN+rVV10": 1.51, "HSE06-D3(BJ)": 1.63, "rev-vdW-DF2": 1.41, "RPBE": 1.48}], "agreement": {"margin": 0.03, "all methods but RPBE": {"on_each_member's_sign": {"agree": 2, "disagree": 0}, "on_each_pair's_order": {"agree": 1, "disagree": 0}}, "all methods": {"on_each_member's_sign": {"agree": 2, "disagree": 0}, "on_each_pair's_order": {"agree": 1, "disagree": 0}}, "HSE06-D3(BJ) against r²SCAN+rVV10": {"on_each_member's_sign": {"agree": 2, "disagree": 0}, "on_each_pair's_order": {"agree": 1, "disagree": 0}, "mean_difference": 0.105, "mean_absolute_difference_as_percent_of_the_mean_size": 7.7, "mean_absolute_difference_in_changes_between_members_as_percent_of_their_mean_size": 10.7}, "rev-vdW-DF2 against r²SCAN+rVV10": {"on_each_member's_sign": {"agree": 2, "disagree": 0}, "on_each_pair's_order": {"agree": 1, "disagree": 0}, "mean_difference": -0.085, "mean_absolute_difference_as_percent_of_the_mean_size": 6.2, "mean_absolute_difference_in_changes_between_members_as_percent_of_their_mean_size": 10.7}, "RPBE against r²SCAN+rVV10": {"on_each_member's_sign": {"agree": 2, "disagree": 0}, "on_each_pair's_order": {"agree": 1, "disagree": 0}, "mean_difference": -0.03, "mean_absolute_difference_as_percent_of_the_mean_size": 2.2, "mean_absolute_difference_in_changes_between_members_as_percent_of_their_mean_size": 0.0}}}, {"quantity": "the largest rise on the whole way from the reactants to the products, any desorption included, in eV", "methods_and_checks": ["Plane-wave PAW DFT on slabs in the DFT code, with no zero-point terms. A learned potential proposed the structures, r²SCAN+rVV10 converged them, and any other method is a single point on those. This sort of step missed our check against measurements. Against 3 measured activation energies of hydrides' and HCl's sticking on Si(001) and Ge(001), with zero-point terms added and the lowest of our mechanisms for each, r²SCAN+rVV10 was off by 0.33 eV on average (98% of their mean size), and too low in each. On the same structures the error was 0.26 eV (77%) in HSE06-D3(BJ), 0.21 eV (62%) in rev-vdW-DF2, 0.19 eV (57%) in RPBE. An apparent activation energy of sticking is only a rough measure of the saddle's energy from the gas. RPBE has no dispersion term, so can put a state that dispersion binds, as it does a large adsorbed molecule, far too high. The methods' agreement is therefore also counted without it."], "members": [{"member": "GaN, at an adatom and the nearest rest atom (bare Ga and bare Ga)", "r²SCAN+rVV10": 1.23, "HSE06-D3(BJ)": 1.32, "rev-vdW-DF2": 1.16, "RPBE": 1.2}, {"member": "InN, at an adatom and the nearest rest atom (bare In and bare In)", "note": "Its own record lists a doubt. One of its states has partly filled levels, and so no true spin state.", "r²SCAN+rVV10": 1.51, "HSE06-D3(BJ)": 1.63, "rev-vdW-DF2": 1.41, "RPBE": 1.48}], "agreement": {"margin": 0.03, "all methods but RPBE": {"on_each_member's_sign": {"agree": 2, "disagree": 0}, "on_each_pair's_order": {"agree": 1, "disagree": 0}}, "all methods": {"on_each_member's_sign": {"agree": 2, "disagree": 0}, "on_each_pair's_order": {"agree": 1, "disagree": 0}}, "HSE06-D3(BJ) against r²SCAN+rVV10": {"on_each_member's_sign": {"agree": 2, "disagree": 0}, "on_each_pair's_order": {"agree": 1, "disagree": 0}, "mean_difference": 0.105, "mean_absolute_difference_as_percent_of_the_mean_size": 7.7, "mean_absolute_difference_in_changes_between_members_as_percent_of_their_mean_size": 10.7}, "rev-vdW-DF2 against r²SCAN+rVV10": {"on_each_member's_sign": {"agree": 2, "disagree": 0}, "on_each_pair's_order": {"agree": 1, "disagree": 0}, "mean_difference": -0.085, "mean_absolute_difference_as_percent_of_the_mean_size": 6.2, "mean_absolute_difference_in_changes_between_members_as_percent_of_their_mean_size": 10.7}, "RPBE against r²SCAN+rVV10": {"on_each_member's_sign": {"agree": 2, "disagree": 0}, "on_each_pair's_order": {"agree": 1, "disagree": 0}, "mean_difference": -0.03, "mean_absolute_difference_as_percent_of_the_mean_size": 2.2, "mean_absolute_difference_in_changes_between_members_as_percent_of_their_mean_size": 0.0}}}, {"quantity": "the saddle's energy from the gas, in eV", "methods_and_checks": ["Plane-wave PAW DFT on slabs in the DFT code, with no zero-point terms. A learned potential proposed the structures, r²SCAN+rVV10 converged them, and any other method is a single point on those. This sort of step missed our check against measurements. Against 3 measured activation energies of hydrides' and HCl's sticking on Si(001) and Ge(001), with zero-point terms added and the lowest of our mechanisms for each, r²SCAN+rVV10 was off by 0.33 eV on average (98% of their mean size), and too low in each. On the same structures the error was 0.26 eV (77%) in HSE06-D3(BJ), 0.21 eV (62%) in rev-vdW-DF2, 0.19 eV (57%) in RPBE. An apparent activation energy of sticking is only a rough measure of the saddle's energy from the gas. RPBE has no dispersion term, so can put a state that dispersion binds, as it does a large adsorbed molecule, far too high. The methods' agreement is therefore also counted without it."], "members": [{"member": "GaN, at an adatom and the nearest rest atom (bare Ga and bare Ga)", "r²SCAN+rVV10": -0.62, "HSE06-D3(BJ)": -0.55, "rev-vdW-DF2": -0.44, "RPBE": 0.17}, {"member": "InN, at an adatom and the nearest rest atom (bare In and bare In)", "note": "Its own record lists a doubt. One of its states has partly filled levels, and so no true spin state.", "r²SCAN+rVV10": 0.09, "HSE06-D3(BJ)": 0.16, "rev-vdW-DF2": 0.24, "RPBE": 0.76}], "agreement": {"margin": 0.03, "all methods but RPBE": {"on_each_member's_sign": {"agree": 2, "disagree": 0}, "on_each_pair's_order": {"agree": 1, "disagree": 0}}, "all methods": {"on_each_member's_sign": {"agree": 1, "disagree": 1}, "on_each_pair's_order": {"agree": 1, "disagree": 0}}, "HSE06-D3(BJ) against r²SCAN+rVV10": {"on_each_member's_sign": {"agree": 2, "disagree": 0}, "on_each_pair's_order": {"agree": 1, "disagree": 0}, "mean_difference": 0.07, "mean_absolute_difference_as_percent_of_the_mean_size": 19.7, "mean_absolute_difference_in_changes_between_members_as_percent_of_their_mean_size": 0.0}, "rev-vdW-DF2 against r²SCAN+rVV10": {"on_each_member's_sign": {"agree": 2, "disagree": 0}, "on_each_pair's_order": {"agree": 1, "disagree": 0}, "mean_difference": 0.165, "mean_absolute_difference_as_percent_of_the_mean_size": 46.5, "mean_absolute_difference_in_changes_between_members_as_percent_of_their_mean_size": 4.2}, "RPBE against r²SCAN+rVV10": {"on_each_member's_sign": {"agree": 1, "disagree": 1}, "on_each_pair's_order": {"agree": 1, "disagree": 0}, "mean_difference": 0.73, "mean_absolute_difference_as_percent_of_the_mean_size": 205.6, "mean_absolute_difference_in_changes_between_members_as_percent_of_their_mean_size": 16.9}}}, {"quantity": "the adsorption energy, in eV", "methods_and_checks": ["Plane-wave PAW DFT on slabs in the DFT code, with no zero-point terms. A learned potential proposed the structures, r²SCAN+rVV10 converged them, and any other method is a single point on those. This sort of step missed our check against measurements. Against 3 measured activation energies of hydrides' and HCl's sticking on Si(001) and Ge(001), with zero-point terms added and the lowest of our mechanisms for each, r²SCAN+rVV10 was off by 0.33 eV on average (98% of their mean size), and too low in each. On the same structures the error was 0.26 eV (77%) in HSE06-D3(BJ), 0.21 eV (62%) in rev-vdW-DF2, 0.19 eV (57%) in RPBE. An apparent activation energy of sticking is only a rough measure of the saddle's energy from the gas. RPBE has no dispersion term, so can put a state that dispersion binds, as it does a large adsorbed molecule, far too high. The methods' agreement is therefore also counted without it."], "members": [{"member": "GaN, at an adatom and the nearest rest atom (bare Ga and bare Ga)", "r²SCAN+rVV10": -1.85, "HSE06-D3(BJ)": -1.86, "rev-vdW-DF2": -1.6, "RPBE": -1.03}, {"member": "InN, at an adatom and the nearest rest atom (bare In and bare In)", "note": "Its own record lists a doubt. One of its states has partly filled levels, and so no true spin state.", "r²SCAN+rVV10": -1.42, "HSE06-D3(BJ)": -1.47, "rev-vdW-DF2": -1.17, "RPBE": -0.71}], "agreement": {"margin": 0.03, "all methods but RPBE": {"on_each_member's_sign": {"agree": 2, "disagree": 0}, "on_each_pair's_order": {"agree": 1, "disagree": 0}}, "all methods": {"on_each_member's_sign": {"agree": 2, "disagree": 0}, "on_each_pair's_order": {"agree": 1, "disagree": 0}}, "HSE06-D3(BJ) against r²SCAN+rVV10": {"on_each_member's_sign": {"agree": 2, "disagree": 0}, "on_each_pair's_order": {"agree": 1, "disagree": 0}, "mean_difference": -0.03, "mean_absolute_difference_as_percent_of_the_mean_size": 1.8, "mean_absolute_difference_in_changes_between_members_as_percent_of_their_mean_size": 9.3}, "rev-vdW-DF2 against r²SCAN+rVV10": {"on_each_member's_sign": {"agree": 2, "disagree": 0}, "on_each_pair's_order": {"agree": 1, "disagree": 0}, "mean_difference": 0.25, "mean_absolute_difference_as_percent_of_the_mean_size": 15.3, "mean_absolute_difference_in_changes_between_members_as_percent_of_their_mean_size": 0.0}, "RPBE against r²SCAN+rVV10": {"on_each_member's_sign": {"agree": 2, "disagree": 0}, "on_each_pair's_order": {"agree": 1, "disagree": 0}, "mean_difference": 0.765, "mean_absolute_difference_as_percent_of_the_mean_size": 46.8, "mean_absolute_difference_in_changes_between_members_as_percent_of_their_mean_size": 25.6}}}, {"quantity": "the reaction energy, in eV"}]}